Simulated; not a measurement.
{"formula": "LaNi12B6", "space_group": "Cmc2_1", "property": "the elastic constants, and the bulk, shear and Young's moduli, in a hybrid", "method": {"name": "small strains in a hybrid, starting from the crystal as relaxed in PBE0", "program": "dft", "run_in": "PBE0", "as_run": ["The DFT code strained the relaxed crystal in PBE0. Its stresses are corrected for a coarse k-mesh by runs of r²SCAN. r²SCAN has next to no gap there, so a second coarse mesh checks that correction. With unscreened exchange a metal's shear constants may be further off."], "in_general": "The crystal is strained slightly along each independent direction, in the hybrid that relaxed it and its own magnetic order. Each cell's atoms are relaxed on a coarse k-mesh, and r²SCAN's change of stress on a fine one corrects for that, except in a magnetic or correlated insulator, or where a strain nearly closes r²SCAN's gap. The moduli are Hill's means at 0 K. The DFT code relaxes the crystal and each strained cell's atoms, and gives the stresses. Our own scripts combine them and fit the constants.", "caveats": ["Those differ slightly, which adds to the error of any difference between the runs, and can by itself fail a check."]}, "caution": "Some of these results are doubtful; see the notes after them.", "values": {"bulk_modulus_in_GPa": 204, "shear_modulus_in_GPa": 100, "Young's_modulus_in_GPa": 258}, "structure": {"cell": {"a": 9.518, "b": 7.348, "c": 10.967}, "sites": [["La", "4a", 0, 0.1672, -0.0007], ["Ni", "4a", 0, 0.2209, 0.3998], ["Ni", "4a", 0, 0.4297, 0.5844], ["Ni", "8b", 0.1332, 0.0136, 0.2405], ["Ni", "8b", 0.1322, 0.3286, 0.7642], ["Ni", "8b", 0.1324, 0.3425, 0.2254], ["Ni", "8b", 0.1825, 0.1906, 0.5621], ["Ni", "8b", 0.1903, 0.4675, 0.4328], ["B", "4a", 0, 0.1655, 0.6682], ["B", "4a", 0, 0.4813, 0.3355], ["B", "8b", 0.2043, 0.1917, 0.3758], ["B", "8b", 0.2115, 0.4673, 0.6137]], "relaxed_in": "PBE0", "starting_structure": "a measured one from the Crystallography Open Database"}, "notes_on_the_results": {"notes": ["The DFT code strained the relaxed crystal in PBE0. Its stresses are corrected for a coarse k-mesh by runs of r²SCAN. r²SCAN has next to no gap there, so a second coarse mesh checks that correction. With unscreened exchange a metal's shear constants may be further off.", "Elastic constants in GPa (atoms relaxed under strains of about 2%, x along a and y in the plane of a and b): C₁₁ = 369, C₁₂ = 123, C₁₃ = 140, C₂₂ = 349, C₂₃ = 133, C₃₃ = 324, C₄₄ = 107, C₅₅ = 106, C₆₆ = 77.0.", "A polycrystal, by Hill's mean: bulk modulus 204 GPa, shear modulus 100 GPa, Young's modulus 258 GPa, Poisson's ratio 0.29.", "With 18 k-points on the coarse mesh in place of 16, the bulk and shear moduli are 203 and 96.1 GPa, and single strains' stiffnesses move by up to 7%.", "Held at PBE0's lattice and not its own, and with its atoms relaxed, r²SCAN gives a bulk modulus of 210 GPa and a shear modulus of 103 GPa."], "on_the_method": {"caveats": ["With 18 k-points on the coarse mesh in place of 16, the bulk and shear moduli are 203 and 96.1 GPa, and single strains' stiffnesses move by up to 7%."]}}, "run_times": {"this_calculation": ["r²SCAN relaxation in a fixed cell for the elastic constants, 7 runs (38 atoms, 600 k-points): from 21 min (6 steps) to 2.1 h (7 steps) on 16 vCPUs, summing to 6.9 h.", "PBE0 relaxation in a fixed cell for the elastic constants, 3 runs (38 atoms, 16 k-points, 6 steps): 15 to 20 min each on 32 vCPUs (AMD EPYC), summing to 51 min.", "PBE0 relaxation in a fixed cell for the elastic constants, 3 runs (38 atoms, 16 k-points): from 15 min (6 steps) to 46 min (7 steps) on 16 vCPUs, summing to 76 min.", "r²SCAN single point for the elastic constants, 12 runs (38 atoms): from 22 s (16 k-points) to 31 s (18 k-points) on 4 vCPUs (AMD EPYC), summing to 5.3 min.", "r²SCAN single point for the elastic constants, 6 runs (38 atoms, 600 k-points): 5.7 to 26 min each on 16 vCPUs, summing to 85 min.", "PBE0 single point for the elastic constants, 6 runs (38 atoms, 18 k-points): 4.0 to 6.9 min each on 32 vCPUs, summing to 33 min.", "Together these used 199 vCPU-hours."]}}